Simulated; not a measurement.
{"formula": "Ba4CuSb3O12", "space_group": "Im-3m", "property": "electric field gradients and quadrupole couplings", "method": {"name": "r²SCAN", "program": "dft", "known_error": "In our tests on 74 crystals, none a known magnet or with a U, 83 quadrupole couplings lay typically 10% from the measured ones, but small ones can be far off, and in four salts with nearly degenerate d orbitals Fe's Mössbauer splittings were mostly 1.6 to 3 times too large."}, "notes": ["The gradients are for atoms at rest. Vzz is the tensor's principal value of largest size. A coupling is the size of eQVzz/h, for the isotope's tabulated quadrupole moment Q (Stone, IAEA, INDC(NDS)-0833, 2021). A site's number counts its element's sites in the structure's order.", "Spin–orbit coupling is left out, which can move the gradients at and beside Sb. In our tests it moved some heavy elements' by next to nothing, and Bi's in Bi₂Se₃ by over half.", "The gradients are those of the magnetic state, whose order, uneven filling of the orbitals or slight distortion can give a site a gradient or an asymmetry that the structure's symmetry forbids. Where it makes a site's atoms differ, the largest is given. An NQR line leaves out the hyperfine field of that order, which would split it.", "The remaining notes are on the crystal's structure and ground state.", "r²SCAN binds monovalent Cu in oxides too weakly against divalent Cu and the metal, by about 0.1 eV for each Cu atom in our test against measurement. So it makes Cu₂O unstable against CuO and Cu, though the real one is stable.", "Without a U, r²SCAN can turn an insulating oxide or halide with moments into a metal.", "r²SCAN can give a metal moments that are too large, or that the real one lacks, and can choose the wrong order."], "caution": "Some of these results are doubtful; see the notes after them.", "values": {"sites": {"Ba": {"Vzz_1e21_V_per_m2": -2.62, "asymmetry": 0.0, "isotope": "137Ba", "quadrupole_coupling_size_MHz": 15.0, "highest_NQR_line_MHz": 7.48}, "Cu": {"Vzz_1e21_V_per_m2": 0.0}, "Sb": {"Vzz_1e21_V_per_m2": -24.4, "asymmetry": 0.0, "Vzz_axis": "along ⟨100⟩ (towards a neighbouring O)", "isotope": "121Sb", "quadrupole_coupling_size_MHz": 321, "highest_NQR_line_MHz": 96.2}, "O1": {"Vzz_1e21_V_per_m2": 11.9, "asymmetry": 0.0, "isotope": "17O", "quadrupole_coupling_size_MHz": 7.36, "highest_NQR_line_MHz": 2.21}, "O2": {"Vzz_1e21_V_per_m2": 12.9, "asymmetry": 0.0, "isotope": "17O", "quadrupole_coupling_size_MHz": 7.97, "highest_NQR_line_MHz": 2.39}}}, "structure": {"cell": {"a": 8.258}, "sites": [["Ba", "8c", 0.25, 0.25, 0.25], ["Cu", "2a", 0, 0, 0], ["Sb", "6b", 0, 0.5, 0.5], ["O", "12d", 0.25, 0, 0.5], ["O", "12e", 0.2659, 0, 0]], "relaxed_in": "r²SCAN", "starting_structure": "a calculated one from the Alexandria database"}, "ground_state": {"method": "r²SCAN", "program": "dft", "energy_above_hull_meV_per_atom": 2, "magnetic_order": "ferromagnetic", "kind_of_order_is_decided_in_this_method": false}, "notes_on_the_results": {"notes": ["Among the atoms of Sb, Vzz lies along 3 different directions.", "By Löwdin's projections, Sb's p orbital along the axis of Vzz holds 0.60 electrons, and the two across it 0.59 each on average. These counts move charge from anions to cations, so they compare only between sites with like neighbours, and to about 0.03 electron. In our tests an imbalance of under 0.2 electron followed the gradient poorly.", "At Ba, O1 and O2, a coarser mesh of k-points may change the gradient by up to a quarter, or by 0.04 × 10²¹ V/m² where it is small.", "The remaining notes are on the crystal's structure and ground state.", "The magnetic order is undecided, since no order with opposed spins was tried.", "Spin–orbit coupling takes the ground state's density of states at the Fermi level from 0.11 to 0.05 per eV per atom."]}, "run_times": {"this_property": ["r²SCAN single point with electric field gradients, 2 runs (20 atoms, spin-polarised): 18 s (7×7×7 k-mesh) and 34 s (9×9×9 k-mesh) on 16 vCPUs (AMD EPYC).", "r²SCAN single point (20 atoms, 7×7×7 k-mesh, spin-polarised): 28 s on 16 vCPUs (AMD EPYC).", "Together these used 21 vCPU-minutes."]}}